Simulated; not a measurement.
{"formula": "BeSiSb2", "space_group": "I-42d", "property": "effective masses", "method": {"name": "r²SCAN+rVV10 without spin–orbit coupling or phonons, as the bare bands' conductivity masses, averaged over each edge's carriers at 300 K", "program": "The DFT code and BoltzTraP2 26.3.1", "known_error": "In our tests against HSE06 with spin–orbit coupling, r²SCAN's mean masses were 8% off for the electrons of 12 semiconductors and 13% off for the holes of nine, which were mostly too light."}, "notes": ["A carrier's mass is the harmonic mean over directions.", "The distance to the next band is the least at one k-point, among the states within 0.1 eV of the edge.", "Spin–orbit coupling on its heavy atoms can change the masses markedly.", "Spin–orbit coupling splits a degenerate valence top, and can make the holes' density-of-states mass lighter.", "Coordinates of k are in the reciprocal axes of the conventional cell.", "The remaining notes are on the crystal's structure and ground state.", "Without spin–orbit coupling, a narrow gap in r²SCAN+rVV10 of a compound of Sb, Te, Hg or Tl can be too wide as well as too narrow.", "With spin–orbit coupling a gap in r²SCAN+rVV10 is usually too narrow, so it needn't be nearer the real one than the gap without."], "structure": {"cell": {"a": 5.795, "c": 11.588}, "sites": [["Be", "4a", 0, 0, 0], ["Si", "4b", 0, 0, 0.5], ["Sb", "8d", 0.2283, 0.25, 0.125]], "relaxed_in": "r²SCAN+rVV10", "starting_structure": "a calculated one from the Alexandria database"}, "values": {"electron_mass_mₑ": 0.37, "electron_masses_by_direction_mₑ": {"in the ab plane": 0.32, "along c": 0.5}, "electron_density_of_states_mass_mₑ": 0.53, "effective_density_of_conduction_states_at_300_K_per_cm3": 9.8e+18, "conduction_bottom_at": "near k = (0, 0, 0.89)", "distance_to_the_next_conduction_band_eV": 0.0, "hole_mass_mₑ": 0.26, "hole_masses_by_direction_mₑ": {"in the ab plane": 0.26, "along c": 0.27}, "hole_density_of_states_mass_mₑ": 0.86, "effective_density_of_valence_states_at_300_K_per_cm3": 2e+19, "valence_top_at": "Γ", "distance_to_the_next_valence_band_eV": 0.0}, "ground_state": {"method": "r²SCAN+rVV10", "program": "dft", "energy_above_hull_meV_per_atom": 39, "magnetic_order": "none"}, "notes_on_the_results": {"notes": ["Two bands meet at the valence top."]}, "run_times": {"this_property": ["r²SCAN+rVV10 single point with band energies, 2 runs (8 atoms, 147 k-points): 8 s (bands at 1 k-point) and 10 s (bands at 30 k-points) on 4 vCPUs (AMD EPYC).", "r²SCAN+rVV10 single point with band energies, 5 runs (8 atoms, 147 k-points): from 8 s (bands at 257 k-points) to 15 s (bands at 320 k-points) on 16 vCPUs (AMD EPYC), summing to 58 s.", "BoltzTraP2, band interpolation and Boltzmann transport (8 atoms, 7 bands, 631 irreducible k-points): 13 s on 4 vCPUs (Intel Xeon).", "Together these used 18 vCPU-minutes."]}}